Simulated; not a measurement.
{"series": "Ions by the loss of SH from M(SH)4, in the gas", "what_changes": "the central atom, M", "about": "These values are gathered from the members' own records, and the series may have further members that aren't given here. A pair of members is compared in the methods that have both. The methods disagree on it if two put it in opposite orders, each by more than any stated margin, and it's otherwise too close to tell if one is within that margin. Signs are counted likewise. A percentage is null where the mean size is within the margin. Agreement between methods doesn't show that they're right.", "quantities": [{"quantity": "the threshold at 0 K of dissociative attachment, with the electron on what is lost, in eV", "methods_and_checks": ["A threshold is the least energy that an electron has to bring for the parts at rest, with no barrier or resonance calculated, and a negative one means that the step gives out energy. Single points in PySCF, in a triple-zeta basis with diffuse functions (quadruple zeta for CCSD(T)), on ωB97X-D3(BJ) structures, with a shared spin–orbit shift and, unless the value is vertical, zero-point energy. A member may never have been made. Each ion has the lowest form that any start reached. Other isomers weren't searched for, and may lie lower. Thresholds of attachment aren't checked against measurements."], "members": [{"member": "e⁻ + Ti(SH)4 → Ti(SH)3 + SH⁻", "note": "ωB97M-V is 0.43 eV from CCSD(T) for this value, so the main value is unsure. CCSD(T) is unsure, since its triples move it by 0.64 eV for this value.", "ωB97M-V": 0.56, "PBE0-D3(BJ)": 0.83, "r²SCAN-D4": 1.05, "B2GP-PLYP-D3(BJ)": 1.18, "CCSD(T)": 0.99}, {"member": "e⁻ + Zr(SH)4 → Zr(SH)3 + SH⁻", "ωB97M-V": 1.5, "PBE0-D3(BJ)": 1.6, "r²SCAN-D4": 1.58, "B2GP-PLYP-D3(BJ)": 1.74, "CCSD(T)": 1.58}, {"member": "e⁻ + Hf(SH)4 → Hf(SH)3 + SH⁻", "ωB97M-V": 1.86, "PBE0-D3(BJ)": 1.92, "r²SCAN-D4": 1.88, "B2GP-PLYP-D3(BJ)": 2.04, "CCSD(T)": 1.87}, {"member": "e⁻ + V(SH)4 → V(SH)3 + SH⁻", "note": "ωB97M-V is 0.51 eV from CCSD(T) for this value, so the main value is unsure. CCSD(T) is unsure, since its triples move it by 0.79 eV for this value.", "ωB97M-V": 0.1, "PBE0-D3(BJ)": 0.37, "r²SCAN-D4": 0.67, "B2GP-PLYP-D3(BJ)": 0.89, "CCSD(T)": 0.6}, {"member": "e⁻ + Nb(SH)4 → Nb(SH)3 + SH⁻", "ωB97M-V": 1.13, "PBE0-D3(BJ)": 1.29, "r²SCAN-D4": 1.31, "B2GP-PLYP-D3(BJ)": 1.44, "CCSD(T)": 1.24}, {"member": "e⁻ + Ta(SH)4 → Ta(SH)3 + SH⁻", "note": "Ta(SH)3 has 3 further Ta–H contacts at a bonding distance (2.16, 2.17, 2.18 Å). The methods disagree on the spin of Ta(SH)3: the triplet is lower in PBE0-D3(BJ) and r²SCAN-D4, by up to 0.10 eV. The relaxed Ta(SH)3 is taken as the singlet in every method.", "ωB97M-V": 1.39, "PBE0-D3(BJ)": 1.66, "r²SCAN-D4": 1.62, "B2GP-PLYP-D3(BJ)": 1.59, "CCSD(T)": 1.37}, {"member": "e⁻ + Si(SH)4 → Si(SH)3 + SH⁻", "ωB97M-V": 1.48, "PBE0-D3(BJ)": 1.41, "r²SCAN-D4": 1.29, "B2GP-PLYP-D3(BJ)": 1.45, "CCSD(T)": 1.45}, {"member": "e⁻ + Ge(SH)4 → Ge(SH)3 + SH⁻", "ωB97M-V": 0.8, "PBE0-D3(BJ)": 0.83, "r²SCAN-D4": 0.71, "B2GP-PLYP-D3(BJ)": 0.89, "CCSD(T)": 0.87}, {"member": "e⁻ + Sn(SH)4 → Sn(SH)3 + SH⁻", "ωB97M-V": 0.62, "PBE0-D3(BJ)": 0.63, "r²SCAN-D4": 0.52, "B2GP-PLYP-D3(BJ)": 0.66, "CCSD(T)": 0.66}], "agreement": {"margin": 0.05, "all methods": {"on_each_member's_sign": {"agree": 9, "disagree": 0}, "on_each_pair's_order": {"agree": 28, "disagree": 5, "too_close_to_tell": 3}}, "PBE0-D3(BJ) against ωB97M-V": {"on_each_member's_sign": {"agree": 9, "disagree": 0}, "on_each_pair's_order": {"agree": 31, "disagree": 3, "too_close_to_tell": 2}, "mean_difference": 0.122, "mean_absolute_difference_as_percent_of_the_mean_size": 13.1, "mean_absolute_difference_in_changes_between_members_as_percent_of_their_mean_size": 22.4}, "r²SCAN-D4 against ωB97M-V": {"on_each_member's_sign": {"agree": 9, "disagree": 0}, "on_each_pair's_order": {"agree": 28, "disagree": 4, "too_close_to_tell": 4}, "mean_difference": 0.132, "mean_absolute_difference_as_percent_of_the_mean_size": 20.7, "mean_absolute_difference_in_changes_between_members_as_percent_of_their_mean_size": 46.1}, "B2GP-PLYP-D3(BJ) against ωB97M-V": {"on_each_member's_sign": {"agree": 9, "disagree": 0}, "on_each_pair's_order": {"agree": 29, "disagree": 4, "too_close_to_tell": 3}, "mean_difference": 0.271, "mean_absolute_difference_as_percent_of_the_mean_size": 26.5, "mean_absolute_difference_in_changes_between_members_as_percent_of_their_mean_size": 45.4}, "CCSD(T) against ωB97M-V": {"on_each_member's_sign": {"agree": 9, "disagree": 0}, "on_each_pair's_order": {"agree": 33, "disagree": 2, "too_close_to_tell": 1}, "mean_difference": 0.132, "mean_absolute_difference_as_percent_of_the_mean_size": 13.7, "mean_absolute_difference_in_changes_between_members_as_percent_of_their_mean_size": 30.5}}}, {"quantity": "the threshold at 0 K of dissociative ionisation, in eV", "methods_and_checks": ["A threshold is the least energy that an electron has to bring for the parts at rest, with no barrier or resonance calculated, and a negative one means that the step gives out energy. Single points in PySCF, in a triple-zeta basis with diffuse functions (quadruple zeta for CCSD(T)), on ωB97X-D3(BJ) structures, with a shared spin–orbit shift and, unless the value is vertical, zero-point energy. A member may never have been made. Each ion has the lowest form that any start reached. Other isomers weren't searched for, and may lie lower. The check that follows covers only the members that are marked as within it. On 16 measured thresholds of dissociative ionisation (of halomethanes, three hydrides and three carbonyls), ωB97M-V is off by a mean of 0.25 eV (2.1%), which passes the limit of 3% that was set beforehand, as do its trends."], "members": [{"member": "e⁻ + Ti(SH)4 → Ti(SH)3⁺ + SH + 2 e⁻", "ωB97M-V": 10.83, "PBE0-D3(BJ)": 10.83, "r²SCAN-D4": 10.78, "B2GP-PLYP-D3(BJ)": 10.79, "CCSD(T)": 10.85}, {"member": "e⁻ + Zr(SH)4 → Zr(SH)3⁺ + SH + 2 e⁻", "ωB97M-V": 10.82, "PBE0-D3(BJ)": 10.75, "r²SCAN-D4": 10.72, "B2GP-PLYP-D3(BJ)": 10.83, "CCSD(T)": 10.84}, {"member": "e⁻ + Hf(SH)4 → Hf(SH)3⁺ + SH + 2 e⁻", "ωB97M-V": 11.11, "PBE0-D3(BJ)": 11.03, "r²SCAN-D4": 11.04, "B2GP-PLYP-D3(BJ)": 11.11, "CCSD(T)": 11.09}, {"member": "e⁻ + V(SH)4 → V(SH)3⁺ + SH + 2 e⁻", "note": "In the reference determinant of CCSD(T), V(SH)3⁺ is a mixture of spins (⟨S²⟩ is 0.91, against 0.75 for a pure doublet), which makes CCSD(T) and B2GP-PLYP-D3(BJ) less sure.", "ωB97M-V": 10.8, "PBE0-D3(BJ)": 10.83, "r²SCAN-D4": 10.82, "B2GP-PLYP-D3(BJ)": 11.14, "CCSD(T)": 10.86}, {"member": "e⁻ + Nb(SH)4 → Nb(SH)3⁺ + SH + 2 e⁻", "ωB97M-V": 10.85, "PBE0-D3(BJ)": 10.85, "r²SCAN-D4": 10.79, "B2GP-PLYP-D3(BJ)": 10.84, "CCSD(T)": 10.85}, {"member": "e⁻ + Ta(SH)4 → Ta(SH)3⁺ + SH + 2 e⁻", "ωB97M-V": 10.79, "PBE0-D3(BJ)": 10.81, "r²SCAN-D4": 10.7, "B2GP-PLYP-D3(BJ)": 10.78, "CCSD(T)": 10.72}, {"member": "e⁻ + Si(SH)4 → Si(SH)3⁺ + SH + 2 e⁻", "ωB97M-V": 10.33, "PBE0-D3(BJ)": 10.36, "r²SCAN-D4": 10.27, "B2GP-PLYP-D3(BJ)": 10.27, "CCSD(T)": 10.36}, {"member": "e⁻ + Ge(SH)4 → Ge(SH)3⁺ + SH + 2 e⁻", "ωB97M-V": 10.06, "PBE0-D3(BJ)": 10.06, "r²SCAN-D4": 10.01, "B2GP-PLYP-D3(BJ)": 10.03, "CCSD(T)": 10.1}, {"member": "e⁻ + Sn(SH)4 → Sn(SH)3⁺ + SH + 2 e⁻", "ωB97M-V": 10.08, "PBE0-D3(BJ)": 10.04, "r²SCAN-D4": 10.02, "B2GP-PLYP-D3(BJ)": 10.02, "CCSD(T)": 10.09}], "agreement": {"margin": 0.05, "all methods": {"on_each_member's_sign": {"agree": 9, "disagree": 0}, "on_each_pair's_order": {"agree": 24, "disagree": 1, "too_close_to_tell": 11}}, "PBE0-D3(BJ) against ωB97M-V": {"on_each_member's_sign": {"agree": 9, "disagree": 0}, "on_each_pair's_order": {"agree": 25, "disagree": 0, "too_close_to_tell": 11}, "mean_difference": -0.0122, "mean_absolute_difference_as_percent_of_the_mean_size": 0.3, "mean_absolute_difference_in_changes_between_members_as_percent_of_their_mean_size": 11.4}, "r²SCAN-D4 against ωB97M-V": {"on_each_member's_sign": {"agree": 9, "disagree": 0}, "on_each_pair's_order": {"agree": 26, "disagree": 0, "too_close_to_tell": 10}, "mean_difference": -0.0578, "mean_absolute_difference_as_percent_of_the_mean_size": 0.6, "mean_absolute_difference_in_changes_between_members_as_percent_of_their_mean_size": 8.5}, "B2GP-PLYP-D3(BJ) against ωB97M-V": {"on_each_member's_sign": {"agree": 9, "disagree": 0}, "on_each_pair's_order": {"agree": 25, "disagree": 0, "too_close_to_tell": 11}, "mean_difference": 0.0156, "mean_absolute_difference_as_percent_of_the_mean_size": 0.6, "mean_absolute_difference_in_changes_between_members_as_percent_of_their_mean_size": 25.3}, "CCSD(T) against ωB97M-V": {"on_each_member's_sign": {"agree": 9, "disagree": 0}, "on_each_pair's_order": {"agree": 26, "disagree": 0, "too_close_to_tell": 10}, "mean_difference": 0.01, "mean_absolute_difference_as_percent_of_the_mean_size": 0.3, "mean_absolute_difference_in_changes_between_members_as_percent_of_their_mean_size": 10.2}}}, {"quantity": "the threshold at 0 K of dissociative attachment, with the electron on what remains, in eV", "methods_and_checks": ["A threshold is the least energy that an electron has to bring for the parts at rest, with no barrier or resonance calculated, and a negative one means that the step gives out energy. Single points in PySCF, in a triple-zeta basis with diffuse functions (quadruple zeta for CCSD(T)), on ωB97X-D3(BJ) structures, with a shared spin–orbit shift and, unless the value is vertical, zero-point energy. A member may never have been made. Each ion has the lowest form that any start reached. Other isomers weren't searched for, and may lie lower. Thresholds of attachment aren't checked against measurements."], "members": [{"member": "e⁻ + Ti(SH)4 → Ti(SH)3⁻ + SH", "note": "ωB97M-V is 0.62 eV from CCSD(T) for this value, so the main value is unsure. CCSD(T) is unsure, since its triples move it by 1.03 eV for this value.", "ωB97M-V": 0.87, "PBE0-D3(BJ)": 1.19, "r²SCAN-D4": 1.59, "B2GP-PLYP-D3(BJ)": 1.63, "CCSD(T)": 1.49}, {"member": "e⁻ + Zr(SH)4 → Zr(SH)3⁻ (rearranged) + SH", "note": "Zr(SH)3⁻ has 1 stretched or broken S–H bond (3.35 Å) and 1 new Zr–H contact at a bonding distance (1.89 Å). So this value isn't comparable with an intact ion's.", "ωB97M-V": 0.47, "PBE0-D3(BJ)": 0.59, "r²SCAN-D4": 0.53, "B2GP-PLYP-D3(BJ)": 0.5, "CCSD(T)": 0.37}, {"member": "e⁻ + Hf(SH)4 → Hf(SH)3⁻ (rearranged) + SH", "note": "Hf(SH)3⁻ has 1 stretched or broken S–H bond (3.37 Å) and 1 new Hf–H contact at a bonding distance (1.89 Å). So this value isn't comparable with an intact ion's.", "ωB97M-V": 0.59, "PBE0-D3(BJ)": 0.67, "r²SCAN-D4": 0.61, "B2GP-PLYP-D3(BJ)": 0.61, "CCSD(T)": 0.48}, {"member": "e⁻ + V(SH)4 → V(SH)3⁻ + SH", "note": "ωB97M-V is 0.72 eV from CCSD(T) for this value, so the main value is unsure. CCSD(T) is unsure, since its triples move it by 1.33 eV for this value.", "ωB97M-V": -0.24, "PBE0-D3(BJ)": 0.17, "r²SCAN-D4": 0.74, "B2GP-PLYP-D3(BJ)": 0.71, "CCSD(T)": 0.48}, {"member": "e⁻ + Nb(SH)4 → Nb(SH)3⁻ (rearranged) + SH", "note": "Nb(SH)3⁻ has 1 stretched or broken S–H bond (3.14 Å) and 1 new Nb–H contact at a bonding distance (1.78 Å). So this value isn't comparable with an intact ion's.", "ωB97M-V": 0.28, "PBE0-D3(BJ)": 0.47, "r²SCAN-D4": 0.41, "B2GP-PLYP-D3(BJ)": 0.33, "CCSD(T)": 0.17}, {"member": "e⁻ + Ta(SH)4 → Ta(SH)3⁻ (rearranged) + SH", "note": "Ta(SH)3⁻ has 2 stretched or broken Ta–H bonds (2.83, 2.99 Å) and 1 stretched or broken S–H bond (3.21 Å). So this value isn't comparable with an intact ion's.", "ωB97M-V": 0.34, "PBE0-D3(BJ)": 0.5, "r²SCAN-D4": 0.43, "B2GP-PLYP-D3(BJ)": 0.39, "CCSD(T)": 0.23}, {"member": "e⁻ + Si(SH)4 → Si(SH)3⁻ + SH", "ωB97M-V": 1.38, "PBE0-D3(BJ)": 1.45, "r²SCAN-D4": 1.43, "B2GP-PLYP-D3(BJ)": 1.43, "CCSD(T)": 1.37}, {"member": "e⁻ + Ge(SH)4 → Ge(SH)3⁻ + SH", "ωB97M-V": 0.19, "PBE0-D3(BJ)": 0.28, "r²SCAN-D4": 0.21, "B2GP-PLYP-D3(BJ)": 0.27, "CCSD(T)": 0.23}, {"member": "e⁻ + Sn(SH)4 → Sn(SH)3⁻ + SH", "ωB97M-V": -0.25, "PBE0-D3(BJ)": -0.21, "r²SCAN-D4": -0.29, "B2GP-PLYP-D3(BJ)": -0.3, "CCSD(T)": -0.29}], "agreement": {"margin": 0.05, "all methods": {"on_each_member's_sign": {"agree": 8, "disagree": 1}, "on_each_pair's_order": {"agree": 26, "disagree": 7, "too_close_to_tell": 3}}, "PBE0-D3(BJ) against ωB97M-V": {"on_each_member's_sign": {"agree": 8, "disagree": 1}, "on_each_pair's_order": {"agree": 34, "disagree": 0, "too_close_to_tell": 2}, "mean_difference": 0.164, "mean_absolute_difference_as_percent_of_the_mean_size": 32.1, "mean_absolute_difference_in_changes_between_members_as_percent_of_their_mean_size": 23.2}, "r²SCAN-D4 against ωB97M-V": {"on_each_member's_sign": {"agree": 8, "disagree": 1}, "on_each_pair's_order": {"agree": 28, "disagree": 6, "too_close_to_tell": 2}, "mean_difference": 0.226, "mean_absolute_difference_as_percent_of_the_mean_size": 45.8, "mean_absolute_difference_in_changes_between_members_as_percent_of_their_mean_size": 59.4}, "B2GP-PLYP-D3(BJ) against ωB97M-V": {"on_each_member's_sign": {"agree": 8, "disagree": 1}, "on_each_pair's_order": {"agree": 29, "disagree": 6, "too_close_to_tell": 1}, "mean_difference": 0.216, "mean_absolute_difference_as_percent_of_the_mean_size": 44.3, "mean_absolute_difference_in_changes_between_members_as_percent_of_their_mean_size": 58.3}, "CCSD(T) against ωB97M-V": {"on_each_member's_sign": {"agree": 8, "disagree": 1}, "on_each_pair's_order": {"agree": 27, "disagree": 6, "too_close_to_tell": 3}, "mean_difference": 0.1, "mean_absolute_difference_as_percent_of_the_mean_size": 40.3, "mean_absolute_difference_in_changes_between_members_as_percent_of_their_mean_size": 54.4}}}]}